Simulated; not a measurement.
{"formula": "Rb2TeF6", "space_group": "I4/m", "property": "effective masses", "method": {"name": "r²SCAN without spin–orbit coupling or phonons, as the bare bands' conductivity masses, averaged over each edge's carriers at 300 K", "program": "The DFT code and BoltzTraP2 26.3.1", "known_error": "We have no test on bands as narrow as its holes', whose masses depend strongly on the functional, and whose real carriers often hop as small polarons, while in our tests the electrons' masses of 12 semiconductors were 8% off HSE06's."}, "notes": ["A carrier's mass is the harmonic mean over directions.", "The distance to the next band is the least at one k-point, among the states within 0.1 eV of the edge.", "Spin–orbit coupling on its heavy atoms can change the masses markedly.", "Coordinates of k are in the reciprocal axes of the conventional cell.", "The remaining notes are on the crystal's structure and ground state.", "The gap of a halide in r²SCAN is typically 25 to 35% too narrow, by our tests.", "With spin–orbit coupling a gap in r²SCAN is usually too narrow, so it needn't be nearer the real one than the gap without."], "caution": "Some of these results are doubtful; see the notes after them.", "values": {"electron_mass_mₑ": 2.7, "electron_masses_by_direction_mₑ": {"in the ab plane": 3.9, "along c": 1.7}, "electron_density_of_states_mass_mₑ": 7.0, "effective_density_of_conduction_states_at_300_K_per_cm3": 4.7e+20, "conduction_bottom_at": "zone-boundary point k = (0.5, 0, 0.5)", "distance_to_the_next_conduction_band_eV": 0.21, "hole_mass_mₑ": 9.8, "hole_masses_by_direction_mₑ": {"in the ab plane": 11, "along c": 8.1}, "hole_density_of_states_mass_mₑ": 20, "effective_density_of_valence_states_at_300_K_per_cm3": 2.2e+21, "valence_top_at": "near k = (0.2, 0.2, 1)", "distance_to_the_next_valence_band_eV": 2.92}, "structure": {"cell": {"a": 6.318, "c": 9.347}, "sites": [["Rb", "4d", 0, 0.5, 0.25], ["Te", "2a", 0, 0, 0], ["F", "4e", 0, 0, 0.2231], ["F", "8h", 0.1613, 0.286, 0]], "relaxed_in": "r²SCAN", "starting_structure": "a calculated one from the Open Quantum Materials Database"}, "ground_state": {"method": "r²SCAN", "program": "dft", "energy_above_hull_meV_per_atom": 82, "magnetic_order": "none"}, "notes_on_the_results": {"notes": ["HSE06 puts the valence top at zone-boundary point k = (0, 0, 1), so the holes' masses may differ from these.", "With spin–orbit coupling the conduction bottom is at Γ, so the electrons' masses may differ from these.", "The remaining notes are on the crystal's structure and ground state.", "The crystal's relaxation moved far from the starting structure."]}, "run_times": {"this_property": ["r²SCAN single point with band energies, 2 runs (9 atoms, 4×4×4 k-mesh): 7 s (bands at 1 k-point) and 16 s (bands at 48 k-points) on 4 vCPUs (Intel Xeon).", "r²SCAN single point with band energies, 4 runs (9 atoms, 4×4×4 k-mesh): from 4 s (bands at 256 k-points) to 8 s (bands at 320 k-points) on 16 vCPUs, summing to 25 s.", "BoltzTraP2, band interpolation and Boltzmann transport (9 atoms, 4 bands, 551 irreducible k-points): 8 s on 4 vCPUs (AMD EPYC).", "Together these used 8.7 vCPU-minutes."]}}